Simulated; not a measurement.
{"title": "First ligand exchange, on hydroxylated monoclinic HfO₂(001), with 7.6 bridging OH per nm²: Si₂Cl₆ binds at O–H and loses Cl as HCl", "sort": "first ligand exchange", "process": "Steps of this sort occur in a precursor's half-cycle of atomic layer deposition. These molecules and this surface are one of many combinations that were calculated for comparison, and need not be a working process.", "equation": "O–H* + Si₂Cl₆ → O–Si(SiCl₃)Cl₂* + HCl", "notation": "A star marks what is bound to the surface. SiCl₃ is trichlorosilyl.", "surface": "hydroxylated monoclinic HfO₂(001), with 7.6 bridging OH per nm²", "molecules": ["Si₂Cl₆, hexachlorodisilane (HCDS)", "HCl, hydrogen chloride"], "series": [{"series": "on several surfaces: Si₂Cl₆ binds at X–H and loses Cl as HCl", "what_changes": "the surface", "here": "hydroxylated monoclinic HfO₂(001), with 7.6 bridging OH per nm²"}, {"series": "on hydroxylated monoclinic HfO₂(001), with 7.6 bridging OH per nm²: a precursor of Si binds at O–H and loses Cl as HCl", "what_changes": "the rest of the precursor", "here": "Si₂Cl₆"}, {"series": "on hydroxylated monoclinic HfO₂(001), with 7.6 bridging OH per nm²: Si₂Cl₆ loses one Cl after another, the first as it arrives from the gas", "what_changes": "the number of ligands already lost", "here": 0}], "method": {"slab": "The slab was cut from the bulk crystal, with 4 trilayers, of which the lowest is held. Water was split on it, at places that were sought with the learned potential PET-MAD and ranked in r²SCAN+rVV10. Its back has the same ending, which is held too. The cell has r²SCAN+rVV10's own lattice constants. For this record DFT relaxed all but the 36 held atoms of the slab's 120 (Hf₃₂H₁₆O₇₂), in a periodic cell of 10.18 by 10.37 Å at 90° (1.06 nm²) that is 30 Å high.", "dft": "Plane-wave PAW DFT in our DFT code, with a cutoff of 540 eV (around which the plane waves fade out), the Γ point alone, Gaussian smearing of 0.01 eV and a dipole correction. Each gas is one molecule in a box, at the same cutoff. Structures were converged on r²SCAN+rVV10's own forces, to 0.03 eV/Å unless a doubt says otherwise, by our optimiser, in which a learned potential only chooses the next point. Each energy is then a single point with a search for lower electronic states, magnetic ones included. The values in HSE06-D3(BJ), rev-vdW-DF2, RPBE and ωB97M-V are such single points on r²SCAN+rVV10's structures, and not those methods' own minima or saddles. RPBE has no dispersion term, so can put a state that dispersion binds, as it does a large adsorbed molecule, far too high.", "search": "Paths were searched with the potential PET-MAD (PET-MAD-S 1.6, learned from r²SCAN without spin), with D3(BJ) added. From 18 choices of reacting atoms it relaxed 224 poses with the bonds half made, tried to climb from 35 of them to saddles, and drove the bonds from 20 other starts, and found 12 paths, repeats included. The choices were of these sorts: at an OH bonded to two Hf, with that group's own hydrogen; at an OH bonded to two Hf, with the proton of a neighbour, an OH bonded to two Hf; at an O atom bonded to two Hf, with the proton of a neighbour, an OH bonded to two Hf. A second learned potential made 172 further searches for saddles and relaxed 200 poses of the adsorbed gas. The path that is given began as the second potential's proposal. 7 of the lowest paths were then tried in DFT. The record gives one that runs downhill from the gas if there is one, and otherwise the lowest, preferring those without side reactions. Each saddle has a negative curvature in DFT, and was followed down on both sides. A lower path, or another reaction altogether, may exist. Any barrier between the gas and the path's start wasn't searched for in DFT.", "zero_point_terms": "They are harmonic, from the vibrations of 14 atoms at and around the reacting bonds, with all the others held. Each is for r²SCAN+rVV10's own states, and needn't suit a method whose value is between others.", "warnings": "The optimiser's points go through the program's interface for dynamics, which can warn of a trajectory's energy whenever the search jumps to an unrelated structure. A real change of electronic state at a given structure shows against its single point, and is then listed as a doubt."}, "known_errors": ["This sort of step missed our check against measurements. Against 4 measured apparent activation energies, of silanes with silica's OH and of water with Al–CH₃, with zero-point terms added, r²SCAN+rVV10 was off by 0.27 eV on average (31% of their mean size), and too low in 2. On the same structures the error was 0.26 eV (30%) in HSE06-D3(BJ), 0.28 eV (33%) in rev-vdW-DF2, 0.48 eV (56%) in RPBE. Of 5 differences over 0.3 eV between those cases, r²SCAN+rVV10 had the right sign in 3, and was off by 0.45 eV (55%) on average. One reference was measured in supercritical CO₂, and one is our slope through two measured rates. No barrier of a metal precursor, or on a nitride, was checked. As a rough test of energies, one molecule's ligand exchanges in r²SCAN+rVV10 released this share of a whole cycle's measured heat, which includes the film's condensation: 72% for Al₂O₃.", "In 97 random steps of this kind, searched with one potential, a second search with twice the tries found a path more than 0.1 eV lower, or one with no barrier, in 16, where barriers averaged 0.9 eV. Three slower ones hadn't ended, and neither search can find a mechanism that wasn't among its routes.", "On our structures, mostly of non-metals, VASP's single points repeated 133 of r²SCAN+rVV10's barriers to 0.008 eV on average (1% of their mean size), and 159 reaction energies to 0.012 eV (1%). A finer k-mesh moved such values by under 0.01 eV on average (under 1%), and by 0.17 eV at most.", "Energies are electronic ones, extrapolated to no smearing, with no zero-point, thermal or entropy terms and no spin–orbit coupling. They hold for this slab and coverage, and the slab's size wasn't varied for this case."], "doubts": ["Some of these results are doubtful; see the notes after them."], "reacting_bonds": {"site_and_mechanism": "at an O atom bonded to two Hf, with the proton of a neighbour, an OH bonded to two Hf", "bonds_to_form": ["H117–Cl126", "Si121–O106"], "bonds_to_break": ["O114–H117", "Si121–Cl126"]}, "outcome": "Two saddles were found on the path.", "values": [{"quantity": "barrier", "definition": "The energy of saddle 1 less that of the adsorbed complex. It's the path's largest rise from a minimum to a later saddle. The path itself starts 1.48 eV above the latter, and no barrier between those two was calculated. In RPBE, another of the path's saddles or minima gives a larger value, which is the one given.", "eV": {"r²SCAN+rVV10": 1.89, "HSE06-D3(BJ)": 1.95, "rev-vdW-DF2": 1.66, "RPBE": 1.65, "ωB97M-V": 1.97}, "agreement": "The slab's 4 methods with dispersion span 0.31 eV, or 16% of r²SCAN+rVV10's value.", "zero_point_term_to_add_eV": {"r²SCAN+rVV10": -0.02}}, {"quantity": "saddle's energy from the gas", "definition": "The energy of saddle 1 less that of the reactants apart. It's negative where the saddle lies below the gas's level. In RPBE, another of the path's saddles or minima gives a larger value, which is the one given.", "eV": {"r²SCAN+rVV10": -0.3, "HSE06-D3(BJ)": -0.51, "rev-vdW-DF2": -0.13, "RPBE": 1.9, "ωB97M-V": -0.43}, "agreement": "The slab's 4 methods with dispersion agree on the sign, and span 0.38 eV, or 127% of r²SCAN+rVV10's value. RPBE, without dispersion, has the opposite sign to r²SCAN+rVV10.", "zero_point_term_to_add_eV": {"r²SCAN+rVV10": 0.02}}, {"quantity": "reverse barrier, out of an earlier well", "definition": "The energy of saddle 1 less that of intermediate 1. It's the largest such rise on the way back from the path's end. Intermediate 1 comes before the step's own change is complete, and from the path's end back to it the largest rise is only 1.39 eV in r²SCAN+rVV10.", "eV": {"r²SCAN+rVV10": 1.75, "HSE06-D3(BJ)": 1.81, "rev-vdW-DF2": 1.55, "RPBE": 0.98, "ωB97M-V": 1.82}, "agreement": "The slab's 4 methods with dispersion span 0.27 eV, or 15% of r²SCAN+rVV10's value.", "zero_point_term_to_add_eV": {"r²SCAN+rVV10": -0.02}}, {"quantity": "largest rise", "definition": "Each method's own largest rise from one state to a later one, between the reactants and the products, among the states that it calculated. In r²SCAN+rVV10 it's from the adsorbed complex to saddle 1.", "eV": {"r²SCAN+rVV10": 1.89, "HSE06-D3(BJ)": 1.95, "rev-vdW-DF2": 1.66, "RPBE": 1.9, "ωB97M-V": 1.97}, "agreement": "The slab's 4 methods with dispersion span 0.31 eV, or 16% of r²SCAN+rVV10's value.", "zero_point_term_to_add_eV": {"r²SCAN+rVV10": -0.02}}, {"quantity": "adsorption energy", "definition": "The energy of the adsorbed complex less that of the reactants apart. It's negative where the gas binds. In that state O106–Si121 formed already, though none of the step's bonds has parted. Only places near the reacting sites were searched.", "eV": {"r²SCAN+rVV10": -2.19, "HSE06-D3(BJ)": -2.46, "rev-vdW-DF2": -1.79, "RPBE": 0.25, "ωB97M-V": -2.4}, "agreement": "The slab's 4 methods with dispersion agree on the sign, and span 0.67 eV, or 31% of r²SCAN+rVV10's value. RPBE, without dispersion, has the opposite sign to r²SCAN+rVV10.", "zero_point_term_to_add_eV": {"r²SCAN+rVV10": 0.04}}, {"quantity": "reaction energy, with further reactions", "definition": "The energy of the products apart less that of the reactants apart. It's negative where the step releases energy. The surface after was relaxed from this path's end, and may not be in its lowest form. It isn't that of the equation as written, since other bonds have changed too (in the surface after the step, Hf98–Cl122 and O114–Si123 formed, and Cl122–Si123 parted).", "eV": {"r²SCAN+rVV10": -1.67, "HSE06-D3(BJ)": -1.95, "rev-vdW-DF2": -1.34, "RPBE": 0.3, "ωB97M-V": -1.89}, "agreement": "The slab's 4 methods with dispersion agree on the sign, and span 0.61 eV, or 37% of r²SCAN+rVV10's value. RPBE, without dispersion, has the opposite sign to r²SCAN+rVV10.", "zero_point_term_to_add_eV": {"r²SCAN+rVV10": -0.1}}, {"quantity": "reaction energy to the lowest product found", "definition": "The same equation's energy, to the lowest product of a separate search over sites and conformers, which a learned potential proposed and DFT relaxed. No path to that product was calculated. This case's series take this value. Its route or site, before it relaxed: at an OH bonded to two Hf, with that group's own hydrogen. In it O101 is bonded to Si121, Hf95 and Hf99; Si121 is bonded to O101, O105, O116, Cl127, Cl128 and Si123.", "eV": {"r²SCAN+rVV10": -1.86, "HSE06-D3(BJ)": -2.17, "rev-vdW-DF2": -1.59, "RPBE": 0.14, "ωB97M-V": -2.13}, "agreement": "The slab's 4 methods with dispersion agree on the sign, and span 0.58 eV, or 31% of r²SCAN+rVV10's value. RPBE, without dispersion, has the opposite sign to r²SCAN+rVV10."}, {"quantity": "reaction energy before anything leaves, with further reactions", "definition": "The energy of the path's end less that of the reactants apart. It isn't that of the equation as written, since other bonds have changed too (in the path's end, Hf98–Cl122 and O114–Si123 formed, and Cl122–Si123 parted).", "eV": {"r²SCAN+rVV10": -1.82, "HSE06-D3(BJ)": -2.04, "rev-vdW-DF2": -1.39, "RPBE": 1.03, "ωB97M-V": -2.06}, "agreement": "The slab's 4 methods with dispersion agree on the sign, and span 0.67 eV, or 37% of r²SCAN+rVV10's value. RPBE, without dispersion, has the opposite sign to r²SCAN+rVV10.", "zero_point_term_to_add_eV": {"r²SCAN+rVV10": -0.03}}, {"quantity": "desorption energy of what leaves, with further reactions", "definition": "The energy of the products apart less that of the path's end. It includes the surface's relaxation afterwards, and no barrier to it was searched for. It isn't that of the equation as written, since other bonds have changed too (in the surface after the step, Hf98–Cl122 and O114–Si123 formed, and Cl122–Si123 parted; in the path's end, Hf98–Cl122 and O114–Si123 formed, and Cl122–Si123 parted).", "eV": {"r²SCAN+rVV10": 0.15, "HSE06-D3(BJ)": 0.1, "rev-vdW-DF2": 0.04, "RPBE": -0.73, "ωB97M-V": 0.17}, "agreement": "The slab's 4 methods with dispersion agree on the sign, and span 0.13 eV, or 87% of r²SCAN+rVV10's value. RPBE, without dispersion, has the opposite sign to r²SCAN+rVV10.", "zero_point_term_to_add_eV": {"r²SCAN+rVV10": -0.07}}], "rate_constants": {"about": "log₁₀ of rates in s⁻¹ over one saddle at one site, by harmonic transition-state theory. Each takes its method's energies, and r²SCAN+rVV10's quantum vibrations of the atoms that the zero-point terms cover, with those under 50 cm⁻¹ raised to that. The spread is that of the methods with dispersion. It isn't the whole error, since tunnelling, other paths, anharmonic motion and the other atoms' entropy are left out. None is given where a barrier is too low for the theory, or from a molecule that the method binds by under 3kT. They haven't been checked against measurements, and aren't rates of growth or etching.", "tables": [{"of": "From the gas over saddle 1. It's for a free site and an ideal gas at 1 Torr, and holds while adsorbed molecules mostly desorb again. None is given where they would mostly fill the site. In RPBE another saddle or minimum gives a larger rise, so there the step is probably slower.", "rates": [{"celsius": 400, "log10_per_second": {"r²SCAN+rVV10": null, "HSE06-D3(BJ)": null, "rev-vdW-DF2": -0.1, "RPBE": -11.3, "ωB97M-V": null}}]}, {"of": "From the adsorbed complex over saddle 1. The molecule can desorb instead, so this doesn't rank gases by how readily they react. In RPBE another saddle or minimum gives a larger rise, so there the step is probably slower.", "rates": [{"celsius": 100, "log10_per_second": {"r²SCAN+rVV10": -12.1, "HSE06-D3(BJ)": -13.0, "rev-vdW-DF2": -9.1, "RPBE": null, "ωB97M-V": -13.2}, "spread_in_decades": 4.1}, {"celsius": 200, "log10_per_second": {"r²SCAN+rVV10": -6.8, "HSE06-D3(BJ)": -7.4, "rev-vdW-DF2": -4.3, "RPBE": null, "ωB97M-V": -7.6}, "spread_in_decades": 3.3}, {"celsius": 300, "log10_per_second": {"r²SCAN+rVV10": -3.3, "HSE06-D3(BJ)": -3.8, "rev-vdW-DF2": -1.3, "RPBE": null, "ωB97M-V": -4.0}, "spread_in_decades": 2.7}, {"celsius": 400, "log10_per_second": {"r²SCAN+rVV10": -0.8, "HSE06-D3(BJ)": -1.3, "rev-vdW-DF2": 0.9, "RPBE": null, "ωB97M-V": -1.4}, "spread_in_decades": 2.3}]}, {"of": "Backwards from intermediate 1 over saddle 1.", "rates": [{"celsius": 100, "log10_per_second": {"r²SCAN+rVV10": -10.5, "HSE06-D3(BJ)": -11.2, "rev-vdW-DF2": -7.7, "RPBE": null, "ωB97M-V": -11.4}, "spread_in_decades": 3.7}, {"celsius": 200, "log10_per_second": {"r²SCAN+rVV10": -5.5, "HSE06-D3(BJ)": -6.1, "rev-vdW-DF2": -3.3, "RPBE": null, "ωB97M-V": -6.2}, "spread_in_decades": 2.9}, {"celsius": 300, "log10_per_second": {"r²SCAN+rVV10": -2.2, "HSE06-D3(BJ)": -2.7, "rev-vdW-DF2": -0.4, "RPBE": null, "ωB97M-V": -2.8}, "spread_in_decades": 2.4}, {"celsius": 400, "log10_per_second": {"r²SCAN+rVV10": 0.1, "HSE06-D3(BJ)": -0.3, "rev-vdW-DF2": 1.6, "RPBE": null, "ωB97M-V": -0.5}, "spread_in_decades": 2.1}]}]}, "states": {"about": "All of these are r²SCAN+rVV10's, unless a key names another method. An atom's number is its place in the cell, and a bonded neighbour is any atom within about 1.3 times the sum of the covalent radii, which at a saddle can be a mere contact. Energies count from the surface before the step, with any arriving gas far away. An imaginary wavenumber is from DFT's curvature along a direction that the optimiser's model gave, so its size is a lower limit. Stiff vibrations are the harmonic ones above 1300 cm⁻¹, of the atoms around the reacting bonds alone. Bader's charges are left out where their basins were doubtful, and on a slab with covalent bonds between like atoms, where their signs can mislead. Löwdin's are on another scale, and are too positive by the electrons that their orbitals miss, as their mean shows. A slab's gap and edges are those of the whole thin slab at its k-points, surface states and underside included, so they aren't the material's own. Where a molecule has no bound empty level, its LUMO is a state of its box. The dipole is the whole cell's, and is positive where its positive end is on top.", "in_order": [{"state": "the surface before the step", "is": "a minimum", "lengths_Å": {"O114–H117": 0.96}, "stiff_vibrations_per_cm": [3849], "bonded_neighbours_Å": {"O106": "Hf99 1.96, Hf94 2.01", "O114": "H117 0.96, Hf98 2.13, Hf94 2.20", "H117": "O114 0.96"}, "bader_charges_e": {"O106": -1.28, "O114": -1.29, "H117": 0.6}, "loewdin_charges_e": {"O106": -0.7, "O114": -0.72, "H117": 0.41, "mean of all atoms": 0.03}, "gap_eV": {"r²SCAN+rVV10": 4.83, "HSE06-D3(BJ)": 5.98}, "band_edges_from_the_vacuum_eV": {"r²SCAN+rVV10": {"highest_filled": -7.1, "lowest_empty": -2.27}, "HSE06-D3(BJ)": {"highest_filled": -7.83, "lowest_empty": -1.85}}, "dipole_e_Å": -0.01}, {"state": "the arriving gas", "is": "a molecule of Si₂Cl₆", "lengths_Å": {"Si121–Cl126": 2.03}, "bonded_neighbours_Å": {"Si121": "Cl128 2.03, Cl126 2.03, Cl127 2.03, Si123 2.33", "Cl126": "Si121 2.03"}, "bader_charges_e": {"Si121": 2.27, "Cl126": -0.76}, "loewdin_charges_e": {"Si121": 0.91, "Cl126": -0.2, "mean of all atoms": 0.08}, "homo_lumo_gap_eV": {"r²SCAN+rVV10": 6.07, "HSE06-D3(BJ)": 6.81}}, {"state": "the adsorbed complex", "is": "a minimum off the path, the lowest that was found with the gas whole, which may lie at another site", "energy_eV": -2.19, "lengths_Å": {"Si121–Cl126": 2.07, "Si121–O106": 1.64, "Cl127–Hf99": 2.74}, "stiff_vibrations_per_cm": [3718], "bonded_neighbours_Å": {"Hf99": "O90 2.04, O88 2.07, O101 2.09, O106 2.16, O115 2.17, O81 2.21, Cl127 2.74", "O106": "Si121 1.64, Hf99 2.16, Hf94 2.18", "Si121": "O106 1.64, Cl126 2.07, Cl127 2.27, Cl128 2.42, Si123 2.37", "Cl126": "Si121 2.07", "Cl127": "Si121 2.27, Hf99 2.74"}, "bader_charges_e": {"Hf99": 2.72, "O106": -1.53, "Si121": 2.33, "Cl126": -0.76, "Cl127": -0.73, "sum over the atoms from the gas": 0.08}, "loewdin_charges_e": {"Hf99": 1.52, "O106": -0.75, "Si121": 0.99, "Cl126": -0.2, "Cl127": -0.26, "mean of all atoms": 0.03}, "gap_eV": {"r²SCAN+rVV10": 4.63, "HSE06-D3(BJ)": 5.66}, "dipole_e_Å": -0.3, "other_bonds_since_the_reactants": "Hf99–Cl127 and Hf100–Cl128 formed"}, {"state": "the path's start", "is": "a minimum", "energy_eV": -0.71, "lengths_Å": {"H117–Cl126": 2.42, "Si121–O106": 4.02, "O114–H117": 0.97, "Si121–Cl126": 2.05}}, {"state": "saddle 1", "is": "a saddle", "energy_eV": -0.3, "lengths_Å": {"H117–Cl126": 2.48, "Si121–O106": 2.7, "O114–H117": 0.97, "Si121–Cl126": 2.13}, "angles_deg": {"O114–H117–Cl126": 144, "Si121–Cl126–H117": 77, "Cl126–Si121–O106": 71}, "imaginary_wavenumber_per_cm": 99, "stiff_vibrations_per_cm": [3727], "bonded_neighbours_Å": {"O106": "Hf99 1.98, Hf94 2.02", "O114": "H117 0.97, Hf98 2.17, Hf94 2.22", "H117": "O114 0.97", "Si121": "Cl127 2.05, Cl128 2.09, Cl126 2.13, Si123 2.37", "Cl126": "Si121 2.13, Hf99 3.02"}, "bader_charges_e": {"O106": -1.29, "O114": -1.29, "H117": 0.58, "Si121": 2.2, "Cl126": -0.74}, "loewdin_charges_e": {"O106": -0.72, "O114": -0.72, "H117": 0.38, "Si121": 0.9, "Cl126": -0.18, "mean of all atoms": 0.03}, "gap_eV": {"r²SCAN+rVV10": 4.14, "HSE06-D3(BJ)": 5.16}, "dipole_e_Å": -0.17, "other_bonds_since_the_reactants": "Hf99–Cl126 formed"}, {"state": "intermediate 1", "is": "a minimum", "energy_eV": -2.05, "lengths_Å": {"H117–Cl126": 2.47, "Si121–O106": 1.66, "O114–H117": 0.97, "Si121–Cl126": 2.44}, "stiff_vibrations_per_cm": [3674], "bonded_neighbours_Å": {"O106": "Si121 1.66, Hf99 2.19, Hf94 2.20", "O114": "H117 0.97, Hf98 2.18, Hf94 2.19", "H117": "O114 0.97", "Si121": "O106 1.66, Cl127 2.08, Cl128 2.26, Cl126 2.44, Si123 2.37", "Cl126": "Si121 2.44, Hf99 2.69"}, "bader_charges_e": {"O106": -1.54, "O114": -1.3, "H117": 0.6, "Si121": 2.26, "Cl126": -0.7}, "loewdin_charges_e": {"O106": -0.76, "O114": -0.72, "H117": 0.38, "Si121": 0.97, "Cl126": -0.32, "mean of all atoms": 0.03}, "gap_eV": {"r²SCAN+rVV10": 4.67, "HSE06-D3(BJ)": 5.67}, "dipole_e_Å": -0.43, "other_bonds_since_the_reactants": "Hf99–Cl126 and Hf100–Cl128 formed"}, {"state": "saddle 2", "is": "a saddle", "energy_eV": -0.43, "lengths_Å": {"H117–Cl126": 1.31, "Si121–O106": 1.64, "O114–H117": 2.3, "Si121–Cl126": 3.03}, "angles_deg": {"O114–H117–Cl126": 131, "Si121–Cl126–H117": 84, "Cl126–Si121–O106": 77}, "imaginary_wavenumber_per_cm": 143, "stiff_vibrations_per_cm": [2564], "bonded_neighbours_Å": {"O106": "Si121 1.64, Hf99 2.15, Hf94 2.26", "O114": "Hf94 2.02, Hf98 2.03", "H117": "Cl126 1.31", "Si121": "O106 1.64, Cl127 2.05, Cl128 2.12, Si123 2.37", "Cl126": "H117 1.31"}, "bader_charges_e": {"O106": -1.55, "O114": -1.3, "H117": 0.38, "Si121": 2.31, "Cl126": -0.37}, "loewdin_charges_e": {"O106": -0.76, "O114": -0.74, "H117": 0.26, "Si121": 1.03, "Cl126": -0.1, "mean of all atoms": 0.03}, "gap_eV": {"r²SCAN+rVV10": 4.52, "HSE06-D3(BJ)": 5.63}, "dipole_e_Å": -0.31}, {"state": "the path's end", "is": "a minimum", "energy_eV": -1.82, "lengths_Å": {"H117–Cl126": 1.31, "Si121–O106": 1.65, "O114–H117": 2.57, "Si121–Cl126": 3.18}, "stiff_vibrations_per_cm": [2532], "bonded_neighbours_Å": {"O106": "Si121 1.65, Hf99 2.17, Hf94 2.24", "O114": "Si123 1.62, Hf98 2.24, Hf94 2.35", "H117": "Cl126 1.31", "Si121": "O106 1.65, Cl127 2.03, Cl128 2.11, Si123 2.33", "Cl126": "H117 1.31, Hf99 3.08"}, "loewdin_charges_e": {"O106": -0.77, "O114": -0.79, "H117": 0.26, "Si121": 0.98, "Cl126": -0.09, "mean of all atoms": 0.03}, "gap_eV": {"r²SCAN+rVV10": 4.2, "HSE06-D3(BJ)": 5.21}, "dipole_e_Å": -0.3, "other_bonds_since_the_reactants": "Hf98–Cl122, Hf99–Cl126, Hf100–Cl128 and O114–Si123 formed, and Cl122–Si123 parted"}, {"state": "the surface after the step", "is": "a minimum", "lengths_Å": {"Si121–O106": 1.65}, "bonded_neighbours_Å": {"O106": "Si121 1.65, Hf99 2.12, Hf94 2.29", "O114": "Si123 1.62, Hf98 2.21, Hf94 2.27", "Si121": "O106 1.65, Cl127 2.03, Cl128 2.09, Si123 2.31"}, "loewdin_charges_e": {"O106": -0.77, "O114": -0.78, "Si121": 0.99, "mean of all atoms": 0.03}, "gap_eV": {"r²SCAN+rVV10": 4.15, "HSE06-D3(BJ)": 5.17}, "band_edges_from_the_vacuum_eV": {"r²SCAN+rVV10": {"highest_filled": -6.96, "lowest_empty": -2.82}, "HSE06-D3(BJ)": {"highest_filled": -7.59, "lowest_empty": -2.42}}, "dipole_e_Å": -0.31, "other_bonds_since_the_reactants": "Hf98–Cl122 and O114–Si123 formed, and Cl122–Si123 parted"}, {"state": "the leaving gas", "is": "a molecule of HCl", "lengths_Å": {"H117–Cl126": 1.28}, "stiff_vibrations_per_cm": [2971], "bonded_neighbours_Å": {"H117": "Cl126 1.28", "Cl126": "H117 1.28"}, "bader_charges_e": {"H117": 0.29, "Cl126": -0.29}, "loewdin_charges_e": {"H117": 0.28, "Cl126": -0.19, "mean of all atoms": 0.05}, "homo_lumo_gap_eV": {"r²SCAN+rVV10": 7.77, "HSE06-D3(BJ)": 8.29}}]}, "structures": {"about": "Positions in Å of the reacting groups and the atoms that hold them, with the vacuum along +z. The slab is periodic in its plane, so two bonded atoms may be printed a cell apart. The minima and saddles are r²SCAN+rVV10's.", "the path's start": "Hf94 1.67 7.95 15.55; Hf98 3.74 10.60 15.81; Hf99 3.75 5.39 15.79; Hf100 -1.34 5.40 15.79; O106 2.39 6.47 16.70; O114 2.95 9.03 17.03; H117 3.60 8.35 17.26; Si121 3.60 8.03 20.20; Cl122 4.69 11.28 18.82; Si123 3.32 10.37 20.07; Cl124 1.41 10.84 19.61; Cl125 3.72 11.15 21.92; Cl126 5.04 7.33 18.92; Cl127 4.23 7.57 22.08; Cl128 1.83 7.11 19.86", "saddle 1": "Hf94 1.65 7.96 15.51; Hf98 3.74 10.60 15.78; Hf99 3.75 5.40 15.83; Hf100 -1.35 5.41 15.80; O106 2.30 6.45 16.68; O114 2.95 8.98 17.00; H117 3.69 8.40 17.19; Si121 2.46 6.90 19.34; Cl122 4.45 10.01 19.62; Si123 2.68 9.12 20.13; Cl124 1.11 10.30 19.58; Cl125 2.65 8.98 22.16; Cl126 4.41 6.48 18.58; Cl127 2.48 5.56 20.88; Cl128 0.45 6.79 18.80", "saddle 2": "Hf94 1.65 8.06 15.45; Hf98 3.68 10.52 15.84; Hf99 3.76 5.39 15.85; Hf100 -1.33 5.40 15.81; O106 2.28 6.48 16.95; O114 2.80 8.99 16.83; H117 4.75 8.10 17.68; Si121 1.94 6.86 18.51; Cl122 4.02 10.14 19.37; Si123 2.34 8.95 19.54; Cl124 0.71 10.18 19.32; Cl125 2.34 8.43 21.53; Cl126 4.97 7.03 18.42; Cl127 2.42 5.32 19.77; Cl128 -0.18 6.77 18.52", "the path's end": "Hf94 1.61 8.04 15.48; Hf98 3.79 10.68 16.02; Hf99 3.74 5.35 15.85; Hf100 -1.34 5.39 15.82; O106 2.20 6.43 16.92; O114 2.82 9.05 17.22; H117 5.01 7.81 17.74; Si121 1.75 6.66 18.49; Cl122 4.68 11.76 18.13; Si123 2.35 8.89 18.76; Cl124 0.75 10.04 19.32; Cl125 3.75 9.20 20.19; Cl126 4.93 6.66 18.37; Cl127 2.29 5.18 19.78; Cl128 -0.35 6.49 18.47"}, "notes_on_the_results": {"doubts": ["The path's start lies 1.48 eV above the adsorbed complex. No path up to it was converged, so a higher saddle may lie there. Or a much easier way may start from that complex.", "By the path's end, Hf98–Cl122 and O114–Si123 formed, and Cl122–Si123 parted too. The equation doesn't show that, and the energies include it.", "Another proposed path, which might be lower, came to nothing in DFT. It reacted in another way first."]}, "run_times": ["search for the step's paths with the learned potential PET-MAD and D3(BJ) (128 atoms): 8,981 s on 16 vCPUs (AMD EPYC).", "first guesses at the step's saddles with the learned potential PET-MAD and D3(BJ) (128 atoms): 507 s on 16 vCPUs (AMD EPYC).", "searches for saddles and their ends with a learned potential, and not DFT, 3 runs (128 atoms): 25 to 435 s each on one shared H100.", "turning groups about their bonds, with no energies: 5 s on 4 vCPUs (AMD EPYC).", "relaxations with a learned potential, and not DFT, 2 runs (126 to 128 atoms): 28 to 46 s each on one shared H100.", "checks of the proposed structures with the learned potential PET-MAD and D3(BJ), 2 runs (128 atoms): 55 to 350 s each on 8 vCPUs (AMD EPYC, Intel Xeon).", "r²SCAN+rVV10 relaxation in our DFT code, with the learned potential PET-MAD choosing the steps, 9 runs (120 to 128 atoms): 52 to 276 s each on 16 vCPUs (AMD EPYC, Intel Xeon).", "r²SCAN+rVV10 single point in our DFT code, with a search for lower electronic states, 14 runs (120 to 128 atoms): 98 to 349 s each on 16 vCPUs (AMD EPYC, Intel Xeon).", "r²SCAN+rVV10 relaxation of a molecule in our DFT code, with the learned potential PET-MAD choosing the steps, 2 runs (2 to 8 atoms): 18 to 28 s each on 8 vCPUs (AMD EPYC, Intel Xeon).", "r²SCAN+rVV10 single point of a molecule in our DFT code, with a search for lower electronic states, 2 runs (2 to 8 atoms): 25 to 48 s each on 8 vCPUs (AMD EPYC, Intel Xeon).", "r²SCAN+rVV10 search for saddles and their ends in our DFT code, with the learned potential PET-MAD choosing the steps (128 atoms): 9,786 s on 16 vCPUs (AMD EPYC).", "search for the lowest product with the learned potential PET-MAD and D3(BJ) (128 atoms): 489 s on 16 vCPUs (AMD EPYC).", "rev-vdW-DF2 single point in our DFT code, with a search for lower electronic states, 3 runs (120 to 128 atoms): 68 to 210 s each on 16 vCPUs (AMD EPYC, Intel Xeon).", "RPBE single point in our DFT code, with a search for lower electronic states, 3 runs (120 to 128 atoms): 52 to 183 s each on 16 vCPUs (AMD EPYC, Intel Xeon, Intel Xeon 6975P-C).", "HSE06-D3(BJ) single point in our DFT code, with a search for lower electronic states, 2 runs (126 to 128 atoms): 23 to 42 s each on one H100.", "ωB97M-V single point in our DFT code, with a search for lower electronic states, 2 runs (126 to 128 atoms): 41 to 55 s each on one H100.", "rev-vdW-DF2 single point of a molecule in our DFT code, with a search for lower electronic states, 2 runs (2 to 8 atoms): 36 to 45 s each on 8 vCPUs (Intel Xeon).", "RPBE single point of a molecule in our DFT code, with a search for lower electronic states, 2 runs (2 to 8 atoms): 17 to 20 s each on 8 vCPUs (Intel Xeon).", "HSE06-D3(BJ) single point of a molecule in our DFT code, with a search for lower electronic states (8 atoms): 10 s on one H200.", "ωB97M-V single point of a molecule in our DFT code, with a search for lower electronic states (8 atoms): 16 s on one H200.", "HSE06-D3(BJ) single point of a molecule in our DFT code, with a search for lower electronic states (2 atoms): 40 s on 8 vCPUs (Intel Xeon).", "ωB97M-V single point of a molecule in our DFT code, with a search for lower electronic states (2 atoms): 98 s on 8 vCPUs (Intel Xeon).", "HSE06-D3(BJ) single point in our DFT code, with a search for lower electronic states (120 atoms): 22 s on one H200.", "ωB97M-V single point in our DFT code, with a search for lower electronic states (120 atoms): 52 s on one H200.", "rev-vdW-DF2 single points on 5 structures in our DFT code, with a search for lower electronic states (128 atoms): 623 s on 16 vCPUs (Intel Xeon).", "RPBE single points on 5 structures in our DFT code, with a search for lower electronic states (128 atoms): 378 s on 16 vCPUs (AMD EPYC 9755).", "HSE06-D3(BJ) single points on 5 structures in our DFT code, with a search for lower electronic states (128 atoms): 96 s on one H100.", "ωB97M-V single points on 5 structures in our DFT code, with a search for lower electronic states (128 atoms): 261 s on one H100.", "r²SCAN+rVV10 force constants by finite differences in our DFT code, 7 runs (120 to 128 atoms): 536 to 1,639 s each on 16 vCPUs (AMD EPYC, AMD EPYC 9755, Intel Xeon, Intel Xeon 6975P-C).", "r²SCAN+rVV10 force constants by finite differences in our DFT code, 2 runs (2 to 8 atoms): 81 to 246 s each on 8 vCPUs (Intel Xeon)."]}